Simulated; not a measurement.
{"material": "amorphous SiO₂/largely crystalline HfO₂ with an oxide layer of 75% Li and 25% Ba", "family": "dipole layers between amorphous silica and largely crystalline hafnia", "design": {"dopant": "Li", "codopant": "Ba", "share": 25}, "added_cations_1e14_per_cm2": {"Ba": 1.81, "Li": 5.44}, "method": "Learned potentials made this structure. NEP89 quenched the two films, and PET-MAD relaxed them, and then, with every mass set to 25 u, melted the middle of the stack at 5000 K, held it at 3200 K for 4.5 ps, cooled it to 1400 K in 9 ps and then to 100 K, and relaxed it. r²SCAN at 500 eV (PAW, Γ point, dipole correction) then relaxed it for up to 12 steps, towards 0.12 eV/Å. Atoms tagged 0 stayed where the potentials put them, and those tagged 2 moved as one body. The undoped stacks' and crystalline oxides' values were calculated beforehand in the DFT code, with the same PAW files. A threshold shift is the vacuum step of a blank, which is the same stack with a layer of HfO₂, less this stack's.", "check_against_measurements": "This method missed its check: for six elements, differences between mean shifts were 0.32 V off, where 0.25 was allowed and predicting no change gives 0.44. That supports a large change's direction, and not its size. The other quantities are unchecked. No measured shift was compared for Ba. No measured shift was compared for Li.", "limits": "There is no silicon channel, gate metal or fixed charge, and the layer was put at the interface by hand. The potentials have no explicit long-range electrostatics. PET-MAD's energies favour large dipoles more than r²SCAN's do, so it probably exaggerates differences between layers. The slab's free faces can set its gap. The melt's height is fixed by an assumed volume for each oxide, which the added thickness mostly repeats.", "note": "This is one small glass. Its step scatters from glass to glass by 0.6 to 1.2 V, depending on the layer, so only the mean of many is a prediction. A state's shares are as the DFT code divides it among the atoms, and another division would give other shares.", "zero_of_the_shifts": "The blank only adds HfO₂ to HfO₂, which should shift nothing, yet its vacuum step lies 0.26 ± 0.05 V from that of the stack with no layer, for an unknown cause. So the zero of these shifts is unsure by about that much, and those from the blank were mostly more negative than the measured ones.", "threshold_shift_of_all_cells_V": {"mean": -1.077, "standard_error": 0.077, "cells": 126, "mean_from_the_stack_with_no_layer": -0.805}, "r2SCAN": {"vacuum_step_hafnia_less_silica_eV": -0.271, "slab_gap_eV": 4.329, "highest_filled_state_shares": {"O": 0.94, "Si": 0.0, "Hf": 0.05, "Li": 0.0, "Ba": 0.01}, "lowest_empty_state_shares": {"O": 0.67, "Si": 0.21, "Hf": 0.06, "Li": 0.05, "Ba": 0.01}, "threshold_shift_V": -0.727, "largest_force_left_eV_per_angstrom": 0.118, "dopants": {"Ba": {"effective_coordination_number": 4.88, "oxygen_bond_angstrom": 2.712, "share_of_its_oxygens_on_Si": 0.64, "share_of_its_oxygens_on_Hf": 0.55}, "Li": {"effective_coordination_number": 2.75, "oxygen_bond_angstrom": 1.945, "share_of_its_oxygens_on_Si": 0.55, "share_of_its_oxygens_on_Hf": 0.7}}, "Si_O_Si_bridges": 40, "oxygens_on_one_Si": 16, "O_O_bonds": 0}, "structure_from_the_learned_potentials": {"cell_angstrom": [10.5, 10.5, 28.0], "elements": "O O Si Si Si Si O Si O O O Si O O O O O O O O Si Si Si Si O O O O O O O Si O O O O O O Si O Si O O O Si Si Si Si O O Si Si Si O O O Si O O O O O O Si Si Si O O O O O O Hf O O O Hf O Hf O O Hf Hf O Hf O O O O Hf O Hf Hf O O O O O O O O O O O O O O O O Hf O O Hf Hf O Hf O O O O Hf Hf Hf O Hf Hf Hf Hf O O O O O O Hf O O O O Hf Hf O O Hf O O Li Li O O O Li Li Ba Li Ba Li", "tags": "0100001111100111010100100100001000100110110110111110111110110001001100001121112222212221222111221122212121111112122221121212122112112221121121211111111111111", "positions_angstrom": [[1.488, 1.186, 6.99], [3.628, 1.578, 9.723], [5.208, 3.607, 6.334], [2.001, 6.512, 8.555], [0.108, 1.765, 7.684], [2.524, 10.424, 6.764], [0.333, 4.288, 11.96], [8.205, 1.622, 11.593], [3.021, 3.345, 11.538], [4.241, 1.028, 12.294], [4.992, 4.738, 12.765], [10.142, 4.735, 7.984], [2.964, 9.984, 8.282], [0.37, 6.938, 11.909], [4.768, 9.744, 10.351], [8.764, 9.808, 16.964], [0.076, 7.246, 5.19], [9.384, 7.766, 18.388], [6.92, 10.474, 6.202], [2.58, 8.233, 14.897], [5.449, 0.636, 6.536], [6.545, 5.991, 6.475], [3.894, 4.775, 11.613], [3.738, 6.014, 6.199], [5.057, 3.62, 7.95], [6.79, 4.185, 10.009], [7.717, 6.801, 5.719], [5.443, 2.107, 5.857], [2.614, 6.814, 5.366], [1.752, 9.341, 5.832], [2.167, 7.239, 9.954], [5.653, 4.68, 9.013], [9.348, 0.839, 7.175], [1.266, 7.563, 7.558], [7.48, 9.129, 10.95], [9.539, 5.99, 7.163], [3.376, 6.123, 7.784], [2.26, 8.633, 12.2], [8.259, 4.416, 10.589], [9.103, 8.836, 6.305], [2.741, 9.244, 13.615], [0.307, 1.814, 9.33], [10.342, 3.314, 7.204], [10.037, 9.918, 10.103], [5.38, 4.79, 14.388], [9.23, 7.217, 6.119], [3.242, 1.708, 11.28], [9.864, 8.58, 17.081], [4.468, 5.069, 10.105], [9.274, 4.391, 9.314], [0.242, 0.798, 10.651], [4.172, 0.146, 9.161], [1.916, 7.19, 11.546], [6.981, 4.652, 14.392], [8.597, 5.754, 11.482], [9.729, 5.762, 13.942], [10.041, 5.596, 12.378], [7.96, 9.428, 8.399], [1.705, 1.03, 11.36], [8.024, 1.039, 10.061], [6.523, 4.466, 5.908], [3.907, 4.44, 5.771], [3.986, 0.092, 6.016], [8.351, 9.931, 9.884], [1.427, 7.761, 5.942], [8.323, 10.082, 6.973], [7.014, 1.011, 12.452], [2.855, 5.96, 12.044], [5.176, 6.732, 6.008], [1.083, 5.178, 8.595], [6.45, 5.825, 8.126], [5.37, 0.556, 8.156], [7.221, 3.212, 18.698], [2.01, 5.405, 19.108], [7.523, 4.193, 20.988], [9.359, 0.088, 19.25], [4.828, 8.202, 15.354], [4.517, 3.735, 15.233], [7.524, 7.974, 22.366], [0.528, 6.727, 20.785], [4.024, 4.199, 20.997], [5.774, 5.309, 21.271], [4.022, 7.977, 22.372], [9.789, 2.681, 18.313], [5.774, 0.065, 21.279], [0.524, 4.198, 20.997], [9.273, 1.428, 22.759], [9.581, 3.088, 15.142], [2.272, 1.433, 22.767], [4.023, 2.729, 22.39], [5.774, 1.43, 22.757], [8.618, 4.902, 15.5], [7.67, 6.594, 18.513], [8.322, 3.21, 11.637], [2.274, 9.125, 22.803], [2.273, 3.877, 22.81], [3.608, 0.882, 16.746], [0.523, 0.894, 16.649], [9.27, 3.873, 22.808], [0.526, 9.452, 20.987], [4.016, 1.48, 20.804], [6.267, 5.149, 19.036], [2.272, 6.682, 22.75], [6.557, 8.228, 18.559], [7.522, 1.475, 20.802], [7.804, 3.632, 16.915], [5.271, 2.875, 18.377], [6.352, 9.27, 15.985], [2.082, 0.046, 14.313], [5.794, 9.994, 12.099], [3.816, 8.642, 17.011], [4.012, 6.728, 20.786], [7.46, 10.03, 18.585], [0.525, 7.975, 22.372], [5.776, 9.121, 22.798], [2.274, 0.071, 21.284], [7.524, 9.448, 20.98], [2.054, 2.705, 18.487], [0.915, 8.861, 17.44], [4.022, 9.452, 20.987], [0.427, 4.463, 18.377], [0.523, 2.728, 22.391], [3.864, 1.506, 18.644], [9.275, 6.678, 22.739], [9.0, 1.682, 16.378], [9.274, 5.309, 21.271], [2.273, 5.315, 21.276], [2.278, 9.91, 16.362], [5.541, 0.134, 19.165], [5.777, 3.875, 22.809], [7.727, 6.354, 16.583], [2.324, 0.118, 19.127], [5.772, 6.681, 22.737], [0.525, 1.48, 20.804], [7.523, 2.726, 22.387], [9.787, 1.219, 11.922], [9.155, 5.149, 19.174], [9.272, 9.118, 22.797], [0.101, 5.227, 16.625], [8.01, 9.247, 14.946], [9.275, 0.065, 21.28], [4.401, 9.274, 13.585], [7.522, 6.722, 20.783], [0.61, 1.2, 18.67], [4.977, 6.277, 15.045], [7.409, 1.356, 17.718], [0.426, 6.635, 15.26], [4.713, 8.843, 18.743], [8.476, 0.605, 14.774], [6.91, 8.66, 13.371], [9.712, 8.104, 15.524], [1.062, 3.796, 10.381], [7.733, 7.579, 11.963], [4.075, 5.144, 17.618], [0.617, 7.891, 19.296], [1.089, 2.52, 13.858], [4.778, 2.022, 15.728]]}, "structure_after_r2SCAN": {"cell_angstrom": [10.5, 10.5, 28.0], "elements": "O O Si Si Si Si O Si O O O Si O O O O O O O O Si Si Si Si O O O O O O O Si O O O O O O Si O Si O O O Si Si Si Si O O Si Si Si O O O Si O O O O O O Si Si Si O O O O O O Hf O O O Hf O Hf O O Hf Hf O Hf O O O O Hf O Hf Hf O O O O O O O O O O O O O O O O Hf O O Hf Hf O Hf O O O O Hf Hf Hf O Hf Hf Hf Hf O O O O O O Hf O O O O Hf Hf O O Hf O O Li Li O O O Li Li Ba Li Ba Li", "tags": "0100001111100111010100100100001000100110110110111110111110110001001100001121112222212221222111221122212121111112122221121212122112112221121121211111111111111", "positions_angstrom": [[1.488, 1.186, 6.99], [3.624, 1.569, 9.717], [5.208, 3.607, 6.334], [2.001, 6.512, 8.555], [0.108, 1.765, 7.684], [2.524, 10.424, 6.764], [0.339, 4.227, 11.84], [8.183, 1.592, 11.601], [2.99, 3.333, 11.481], [4.218, 1.013, 12.282], [4.958, 4.669, 12.715], [10.142, 4.735, 7.984], [2.964, 9.984, 8.282], [0.358, 6.888, 11.934], [4.764, 9.724, 10.336], [8.664, 9.498, 16.884], [0.076, 7.246, 5.19], [9.306, 7.464, 18.312], [6.92, 10.474, 6.202], [2.514, 8.136, 14.799], [5.449, 0.636, 6.536], [6.545, 5.991, 6.475], [3.864, 4.751, 11.576], [3.738, 6.014, 6.199], [5.057, 3.62, 7.95], [6.781, 4.159, 9.998], [7.717, 6.801, 5.719], [5.443, 2.107, 5.857], [2.614, 6.814, 5.366], [1.752, 9.341, 5.832], [2.147, 7.229, 9.951], [5.653, 4.68, 9.013], [9.348, 0.839, 7.175], [1.266, 7.563, 7.558], [7.477, 9.115, 10.938], [9.539, 5.99, 7.163], [3.376, 6.123, 7.784], [2.235, 8.622, 12.135], [8.255, 4.373, 10.572], [9.103, 8.836, 6.305], [2.7, 9.203, 13.565], [0.298, 1.809, 9.327], [10.342, 3.314, 7.204], [10.032, 9.909, 10.088], [5.334, 4.663, 14.33], [9.23, 7.217, 6.119], [3.226, 1.696, 11.27], [9.786, 8.296, 17.014], [4.457, 5.075, 10.083], [9.245, 4.369, 9.279], [0.225, 0.788, 10.65], [4.172, 0.146, 9.161], [1.891, 7.16, 11.54], [6.932, 4.5, 14.282], [8.603, 5.717, 11.446], [9.738, 5.537, 13.896], [10.048, 5.509, 12.326], [7.96, 9.428, 8.399], [1.69, 1.021, 11.342], [8.017, 1.031, 10.057], [6.523, 4.466, 5.908], [3.907, 4.44, 5.771], [3.986, 0.092, 6.016], [8.348, 9.926, 9.883], [1.427, 7.761, 5.942], [8.323, 10.082, 6.973], [6.981, 0.976, 12.439], [2.842, 5.94, 12.026], [5.176, 6.732, 6.008], [1.083, 5.178, 8.595], [6.45, 5.825, 8.126], [5.37, 0.556, 8.156], [7.13, 2.974, 18.554], [1.885, 5.138, 19.003], [7.382, 3.908, 20.864], [9.209, -0.18, 19.128], [4.734, 8.065, 15.306], [4.464, 3.596, 15.153], [7.383, 7.689, 22.243], [0.387, 6.443, 20.662], [3.882, 3.914, 20.874], [5.633, 5.025, 21.148], [3.88, 7.692, 22.249], [9.634, 2.393, 18.179], [5.633, -0.219, 21.156], [0.382, 3.913, 20.874], [9.132, 1.144, 22.636], [9.475, 2.823, 15.002], [2.131, 1.148, 22.643], [3.882, 2.444, 22.267], [5.632, 1.146, 22.634], [8.556, 4.664, 15.401], [7.567, 6.339, 18.394], [8.299, 3.182, 11.635], [2.132, 8.841, 22.68], [2.132, 3.593, 22.687], [3.5, 0.696, 16.64], [0.402, 0.62, 16.551], [9.129, 3.589, 22.685], [0.385, 9.167, 20.864], [3.875, 1.195, 20.68], [6.157, 4.886, 18.893], [2.131, 6.398, 22.627], [6.434, 7.958, 18.44], [7.381, 1.191, 20.678], [7.689, 3.403, 16.772], [5.156, 2.616, 18.202], [6.278, 9.091, 15.934], [1.998, -0.032, 14.267], [5.772, 9.949, 12.1], [3.71, 8.428, 16.954], [3.87, 6.443, 20.663], [7.296, 9.79, 18.437], [0.384, 7.691, 22.248], [5.634, 8.836, 22.675], [2.132, -0.214, 21.161], [7.382, 9.163, 20.857], [1.88, 2.452, 18.389], [0.826, 8.604, 17.387], [3.88, 9.168, 20.864], [0.331, 4.16, 18.289], [0.382, 2.444, 22.268], [3.732, 1.293, 18.545], [9.133, 6.394, 22.615], [8.907, 1.418, 16.24], [9.132, 5.024, 21.147], [2.132, 5.031, 21.152], [2.158, 9.726, 16.315], [5.389, -0.113, 19.036], [5.635, 3.59, 22.686], [7.693, 6.147, 16.456], [2.193, -0.138, 18.981], [5.63, 6.396, 22.614], [0.384, 1.196, 20.681], [7.382, 2.442, 22.264], [9.766, 1.192, 11.918], [9.006, 4.824, 19.045], [9.131, 8.834, 22.673], [0.067, 4.925, 16.525], [7.949, 8.948, 14.896], [9.134, -0.22, 21.157], [4.356, 9.221, 13.556], [7.38, 6.437, 20.66], [0.448, 0.918, 18.581], [4.931, 6.137, 15.004], [7.289, 1.101, 17.55], [0.382, 6.394, 15.215], [4.578, 8.594, 18.686], [8.426, 0.284, 14.664], [6.822, 8.505, 13.291], [9.681, 7.84, 15.45], [1.126, 3.701, 10.32], [7.657, 7.497, 11.875], [3.96, 4.976, 17.539], [0.535, 7.622, 19.197], [1.126, 2.493, 13.885], [4.796, 1.908, 15.796]]}, "run_times": ["melt and quench of 2 cells with the learned potential PET-MAD, 64 runs (157 atoms): 1,957 to 4,808 s each on 4 vCPUs (AMD EPYC, Intel Xeon).", "r²SCAN relaxation, 126 runs (157 atoms): 85 to 944 s each on 16 vCPUs (AMD EPYC, Intel Xeon).", "HSE06 single point, 4 runs (157 atoms): 383 to 562 s each on 16 vCPUs (AMD EPYC)."]}